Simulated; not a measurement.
{"formula": "GeHTe", "space_group": "P-1", "property": "refractive index and optical absorption", "method": {"name": "r²SCAN+rVV10 by independent particles, moved to HSE06's gap, without excitons, local fields, phonons or spin–orbit coupling", "program": "dft", "known_error": "In our tests on 54 crystals with direct gaps over 1.2 eV, it missed the refractive index measured below the gap by 3% on average, while Abbe numbers were about a quarter too high, and absorption near the edge was often only half the measured."}, "notes": ["Local fields would lower the index and the absorption most for light polarised perpendicular to its layers. In our tests on four layered semiconductors, that index less the one within the layers was 0.2 to 0.6 too high, so a large birefringence may be half the real one, and a small one many times too small or of the wrong sign. If p, d or f levels of Te form a band edge, spin–orbit coupling mixes them, which can shrink the spread between polarisations.", "Coordinates of k are in the reciprocal axes of the conventional cell."], "caution": "Some of these results are doubtful; see the notes after them.", "values": {"refractive_index_at_long_wavelengths": 4.32, "electronic_permittivity": 18.6, "refractive_index_at_589_nm": 3.31, "refractive_index_at_589_nm_by_polarisation": {"along a": 2.64, "at 27° from c": 3.19, "at 22° from b": 4.66}, "birefringence_at_long_wavelengths": 2.611, "birefringence_at_589_nm": 2.022, "abbe_number": null, "onset_of_direct_absorption_at_1_per_μm_eV": 0.64, "onset_above_band_gap_eV": 0.27, "onset_of_direct_absorption_at_10_per_μm_eV": 1.1, "direct_absorption_at_589_nm_per_μm": 29, "efficiency_of_an_ideal_solar_cell_0.5_μm_thick_by_direct_absorption_percent": 7.2}, "structure": {"cell": {"a": 4.006, "b": 4.597, "c": 7.936, "alpha": 90.95, "beta": 75.88, "gamma": 89.91}, "sites": [["Ge", "2i", 0.2175, 0.3166, 0.0661], ["H", "2i", 0.0338, 0.4371, 0.5204], ["Te", "2i", 0.3615, -0.0082, 0.7687]], "relaxed_in": "r²SCAN+rVV10", "starting_structure": "a calculated one from the Alexandria database"}, "ground_state": {"method": "r²SCAN+rVV10", "program": "dft", "energy_above_hull_meV_per_atom": 63, "magnetic_order": "none"}, "notes_on_the_results": {"notes": ["Every transition is moved up by 0.20 eV, which makes the least direct gap 0.63 eV, as in HSE06. The band gap in HSE06 is 0.37 eV, and without phonons nothing is absorbed between the two.", "The transition across r²SCAN+rVV10's least direct gap, at the zone-boundary point k = (0, 0.5, −0.5), is allowed: its Kane energy 2|p|²/m is 2.30 eV, as a mean over polarisations.", "Some polarisation reaches 1 per μm at 0.63 eV, and at 1.89 eV all of them do, a spread of 1.26 eV. The first polarisation lies perpendicular to the ac plane and the last nearly perpendicular to the ab plane, 81° apart.", "Up to 8 eV, the mean ε₂, smoothed by 0.1 eV, has peaks of 24 at 1.3 eV and 16 at 3.0 eV.", "Light of 589 nm lies above the direct gap, so the index there is the real part of a complex one, which we haven't tested and which can change fast with the wavelength. The mean index rises by 0.7972 from 656 to 486 nm, for an Abbe number of 2.9, which doesn't count, since the crystal absorbs at or near those wavelengths.", "Sunlight (AM1.5G) offers 67.3 mA/cm² above the band gap of 0.37 eV, of which a film 500 nm thick on a mirror, with no reflection at its front, absorbs 60.4 by direct transitions. With only the radiative loss of a perfect absorber with that gap, a film's efficiency would be 7.2%.", "The onsets share the error of HSE06's gap. In our tests on 27 semiconductors to which it gave under 1 eV, HSE06 missed the measured gap by 0.2 eV on average.", "The remaining notes are on the crystal's structure and ground state.", "In r²SCAN+rVV10, a gap as narrow as this crystal's is often half the real one, or less."]}, "run_times": {"this_property": ["HSE06 single point with band energies, 2 runs (6 atoms, 108 k-points, bands at 7 k-points): 19 to 20 s each on 16 vCPUs (Intel Xeon).", "r²SCAN+rVV10 single point with independent-particle optics (6 atoms, 216 k-points, 108-point k-mesh for the optics, 58 bands, k·p interpolation between the k-points): 49 s on 4 vCPUs (Intel Xeon).", "r²SCAN+rVV10 single point with independent-particle optics (6 atoms, 216 k-points, 1 k-point for the optics, 9 empty bands): 22 s on 4 vCPUs (Intel Xeon).", "Together these used 15 vCPU-minutes."]}}